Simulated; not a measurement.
{"formula": "Sr6TiO8", "space_group": "Fm-3m", "property": "point defect", "of": {"defect": "Sr vacancy"}, "method": {"name": "r²SCAN supercell at one k-point, searched from several starting structures in PBEsol, corrected for its size, and set against HSE06's band edges", "program": "VASP 6.6.1, with our DFT code for the band edges and the permittivity, and pydefect 0.10.1 for the correction", "known_error": "This sort of defect wasn't checked systematically, but donors' levels deeper than 0.1 eV were 0.4 eV from measured ones on average, and anion vacancies' 0.6 eV, and localised holes were up to 0.8 eV too deep; formation energies were 0.5 eV off for Schottky and Frenkel pairs, nearly all in halides, and a like calculation of neutral oxygen vacancies was 0.8 eV off."}, "notes": ["At a charge of 0 or above, the vacancy's holes can bond the anions around it in many ways. So further starting structures brought those anions together, or moved one towards the empty site. The most promising new structures, if any, were also relaxed in r²SCAN, and count where it finds them clearly lower. A still lower one isn't ruled out.", "Its structure at a charge of 0 isn't described here, and may differ by bonds that are broken or made. Only the nearest neighbours are listed, so longer bonds may be left out. In such a compound of Ti, HSE06's gap may be too wide as well as too narrow, and the levels' depths err with it. The edges' error also passes into the formation energies of charged states, and of those with a shallow or localised carrier.", "The remaining notes are on the crystal's structure and ground state.", "In a wide-gap oxide of Ti, V, Nb, Ta, Mo or W, the gap in r²SCAN is typically 0 to 15% below the measured edge of absorption, by our tests."], "caution": "Some of these results are doubtful; see the notes after them.", "structure": {"cell": {"a": 10.024}, "sites": [["Sr", "24d", 0, 0.25, 0.25], ["Ti", "4a", 0, 0, 0], ["O", "8c", 0.25, 0.25, 0.25], ["O", "24e", 0.203, 0, 0]], "relaxed_in": "r²SCAN", "starting_structure": "a guess, made by putting other elements into a structure that a learned potential had relaxed, and scaling its cell"}, "values": {"host_band_gap_eV": 4.75, "stable_charges": null, "transition_levels": [{"charges": "+1/0", "above_valence_band_eV": null, "below_conduction_band_eV": null}, {"charges": "0/-1", "above_valence_band_eV": null, "below_conduction_band_eV": null}, {"charges": "-1/-2", "above_valence_band_eV": 1.35, "below_conduction_band_eV": 3.4, "kind": "hole localised at the defect"}], "formation_energy_with_fermi_level_at_valence_band_top_eV": {"+1": 2.3, "0": null, "-1": 3.74, "-2": 5.09}, "formation_energy_with_fermi_level_in_mid_gap_eV": 0.34, "growth_for_these_energies": {"favours_the_defect": "most", "chemical_potentials_from_elements_at_0_K_eV": {"Sr": -4.85}, "in_equilibrium_with": ["the phases into which the crystal would decompose, in its place", "O₂ gas at 1000 K and 1 bar", "solid SrO from the Materials Project"]}, "opposite_growth": {"chemical_potentials_from_elements_at_0_K_eV": {"Sr": -0.26}, "in_equilibrium_with": ["the phases into which the crystal would decompose, in its place", "solid SrO from the Materials Project", "solid Sr₂TiO₄ from the Materials Project", "solid Ti₃O from the Materials Project"], "adds_to_formation_energy_eV": 4.59}, "unpaired_electrons": {"+1": 1, "0": 0, "-1": 1, "-2": 0}, "capture_of_a_carrier": {"charge_before": -1, "captures": "electron", "zero_phonon_line_eV": 3.4, "relaxation_energy_eV": 1.21, "mean_phonon_energy_meV": 49, "huang_rhys_factor": 24.8, "classical_barrier_to_nonradiative_capture_eV": 0.99, "emission_peak_if_radiative_eV": 2.19, "emission_width_at_300_K_eV": 0.67}}, "ground_state": {"method": "r²SCAN", "program": "our DFT code", "energy_above_hull_meV_per_atom": 74, "magnetic_order": "none"}, "notes_on_the_results": {"notes": ["Charges from +2 to −2 were calculated, in a supercell of 60 atoms whose images lie 10.0 Å apart. There, at one mean-value k-point, away from Γ, VASP relaxed 30 defect structures with PBEsol, and then, with r²SCAN, the best at each charge that the defect held. A relaxation stops, often at its first step in the second functional, once it is predicted to gain under 4 meV more in the first or 8 meV in the second, and that gain is counted. One that runs out of steps may have up to 50 meV left. The size correction (after Kumagai and Oba) uses a static permittivity of 21.", "Aligned by the mean electrostatic potential, HSE06's valence-band top lies 0.73 eV below r²SCAN's, and its conduction-band bottom 0.30 eV above r²SCAN's, whose gap is 3.71 eV with the supercell's settings. Unless it is said below, a deep level stays put while those edges move, so its depth changes by that edge's shift.", "The charges' crossing (+1/−2) lies 0.93 eV above the valence-band top. At the level (−1/−2) the hole is localised on a pair of O that were 2.81 Å apart. Its energy is taken from the orbital that it empties, in the distorted cell with that orbital filled, since r²SCAN would spread it out, and moves with the valence-band top from r²SCAN to HSE06.", "At a charge of −2, its 6 nearest O (at first 2.51 to 2.55 Å away) move about 0.15 Å outwards. At a charge of +1, with one unpaired electron and 59% of the atoms' spin on two O, one O atom nearby moves 1.6 Å, and then has 1 O at 1.41 Å. At a charge of −1 the defect has the localised hole. It is shared by two O, which close from 2.81 to 2.55 Å and hold 62% and 27% of its orbital.", "These energies put the crystal 74 meV per atom above its competing phases of other formulas, so it is taken as level with them, which narrows the chemical potentials' range or fixes them.", "At a charge of −1 the defect can capture an electron from the conduction-band bottom, which frees 3.40 eV. The atoms then move, by 2.8 amu^½ Å in mass-weighted distance, and give 1.21 eV to phonons, so the emission peaks at 2.19 eV. Of that relaxation, 0.40 eV is the correction for the cell's size, mostly for the ions' polarisation beyond it. The motion and its forces are only those within the cell. By the forces that set off that motion, the phonons' mean energy is 49 meV, and so the Huang–Rhys factor is 25. That makes the band 0.57 eV wide at half its height in the cold, and 0.67 eV at 300 K. The two states' parabolas cross 0.99 eV up, which is the classical barrier to capture without light. Any error in HSE06's gap passes into these energies. Stiff modes rule the phonons' mean energy, so the Huang–Rhys factor is a lower bound. The electron is taken from its band's edge, though by this method it first traps itself in this crystal, by 0.81 eV, which would lower the zero-phonon line by as much. In our tests in GaN, this method's emission peaks were 0.15 to 0.9 eV too low.", "These further numbers aren't settled. A state at a charge of +2 isn't counted, since this method can't put a further, loosely held hole on the same footing as the trapped first one. If it is counted, then by r²SCAN's own states, at +2, +1, 0 and −2, without the trapped one, (+2/+1) lies 0.27 eV above the valence-band top.", "The closed shell at a charge of 0 came out unstable beside a stable open one, from whose structure it wasn't started. So a lower form or spin of it may have been missed, and its energy and levels aren't settled. By this method a hole also traps itself in the perfect crystal, by 0.67 eV, so no more than the rest of its depth binds it to the defect.", "These numbers aren't settled, and are only for information. The charges that came out stable are +1, −1 and −2. With the Fermi level at the valence-band top, the formation energy came out at 3.20 eV at a charge of 0. Counted from the valence-band top, the runs put the level (+1/−1) at 0.72 eV.", "O₂ is taken as no richer than at 1000 K and 1 bar, and all else is at 0 K. With the Fermi level less than 2.20 eV below the conduction-band bottom its energy is below zero, so it would form until it had pushed the Fermi level back. No growth is in equilibrium with so unstable a crystal. Its own atoms' chemical potentials are on average 0.07 eV higher than those that are used, and one element's may be many times that, which would shift the formation energies, but not the levels."]}, "run_times": {"this_property": ["Our DFT code, r²SCAN single point (15 atoms, 4×4×4 k-mesh): 6 s on 4 vCPUs (AMD EPYC).", "Our DFT code, HSE06 single point with band energies (15 atoms, 3×3×3 k-mesh, bands at 1 k-point): 20 s on 16 vCPUs (AMD EPYC).", "Our DFT code, r²SCAN single point with band energies (15 atoms, 4×4×4 k-mesh, bands at 4 k-points): 7 s on 4 vCPUs (AMD EPYC).", "Our DFT code, r²SCAN DFPT Γ-point phonons, permittivity and Born charges with their ground state (15 atoms, 4×4×4 k-mesh, further k-points of its own for the field's response): 46 s on 16 vCPUs (AMD EPYC).", "pydefect, finite-size charge corrections, 34 runs: 2 to 6 s each on 4 vCPUs (AMD EPYC), summing to 98 s.", "Its runs, timed or not, include those on the perfect crystal, and any on an element, but not those behind its hull of competing phases."]}}